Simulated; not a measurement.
{"property": "segregation of a dopant, solute or vacancy to a planar fault", "host": "Cu", "host_structure": "fcc", "fault": "intrinsic stacking fault on (1 1 1)", "guest": "Ti on a site of Cu", "series": ["Guests on sites of Cu at the intrinsic stacking fault on (1 1 1) in fcc Cu"], "definition": "A segregation energy is that of the cell with the guest at a site, less that with it at the reference, 11.4 Å from the fault's middle. A negative one means that the fault binds the guest.", "method": "r²SCAN, with plane waves and PAW, in a fixed periodic cell of 132 sites, in which the faults lie 23 Å apart and the guest 8.8 Å from its images. The learned potential PET-MAD, which knows no charge, relaxed 15 starts, with the guest or its neighbours pushed off each site. r²SCAN relaxed every atom, from each ideal site, keeping each start's symmetry. The plane waves faded out smoothly about a cutoff of 450 eV, with Gaussian smearing of 0.2 eV, and energies are taken to zero width. It was relaxed on 4×4×1 k-points, and its energy is on 7×7×2. The DFT code's search for lower electronic states ran on each final structure, on the coarser mesh, and included magnetic ones. PBEsol and RPBE repeated the main sites as single points on r²SCAN's structures, at 360 and 360 eV. The structures were scaled by 0.997 for PBEsol and 1.027 for RPBE, which brings the pure host to that functional's own volume. There is no spin–orbit coupling, and no vibration or temperature. Neighbours are listed out to 3.08 Å, or to 1.22 times the nearest one's distance if that is more.", "known_errors": "No segregation energy has been checked directly. The changes that they imply in an intrinsic fault's energy missed their check against four measured alloys of Cu and Ag, with 5 to 10% of solute: all fell, as measured, but the median error was 75% (8 mJ/m²), and the three of Cu fell too far. Wider or longer cells, or denser k-meshes, moved the energies of ten substitutional solutes in nonmagnetic elemental metals by 0.005 eV (5%) on average, and at most by 0.02. Larger cells weren't tried in compounds. A search with three times the starts and no symmetry changed one of 13 cases drawn at random, none of them an interstitial, by over 0.01 eV. That was Ni in TiN, by 0.06, which can leave its site in several directions. A metal's expansion is an estimate, corrected by the finer mesh's stress and a guessed stiffness, and can differ by 0.05 Å from its relaxed structure's.", "segregation_energy_on_the_site_nearest_the_fault's_middle_eV": {"r2SCAN": 0.003, "PBEsol": 0.002, "RPBE": 0.005}, "agreement": "Every method is within 0.01 of zero.", "lowest_site_near_the_fault": {"height_ang": -3.1, "segregation_energy_eV": {"r2SCAN": -0.02, "PBEsol": -0.02, "RPBE": -0.011}}, "sites": [{"height_ang": -1.04, "segregation_energy_eV": {"r2SCAN": 0.003, "PBEsol": 0.002, "RPBE": 0.005}, "r2SCAN": {"without_the_guest": {"stacking": "hexagonal", "neighbours_ang": "9 Cu at 2.529, 3 Cu at 2.535", "bader_charge_e": 0.0}, "neighbours_ang": "6 Cu at 2.566, 3 Cu at 2.577, 3 Cu at 2.584", "move_off_the_site_ang": 0.01, "bader_charge_e": 1.39, "segregation_on_the_coarser_mesh_eV": 0.01}}, {"height_ang": -3.1, "segregation_energy_eV": {"r2SCAN": -0.02, "PBEsol": -0.02, "RPBE": -0.011}, "r2SCAN": {"without_the_guest": {"stacking": "cubic", "neighbours_ang": "12 Cu at 2.528", "bader_charge_e": 0.0}, "neighbours_ang": "6 Cu at 2.565, 3 Cu at 2.572, 3 Cu at 2.581", "move_off_the_site_ang": 0.01, "bader_charge_e": 1.39, "segregation_on_the_coarser_mesh_eV": -0.016}}, {"height_ang": -5.17, "segregation_energy_eV": {"r2SCAN": -0.008}, "r2SCAN": {"without_the_guest": {"stacking": "cubic", "neighbours_ang": "12 Cu at 2.528", "bader_charge_e": 0.0}, "neighbours_ang": "6 Cu at 2.565, 6 Cu at 2.576", "move_off_the_site_ang": 0.0, "bader_charge_e": 1.39, "segregation_on_the_coarser_mesh_eV": 0.009}}, {"height_ang": -9.3, "segregation_energy_eV": {"r2SCAN": -0.003}, "r2SCAN": {"without_the_guest": {"stacking": "cubic", "neighbours_ang": "12 Cu at 2.528", "bader_charge_e": 0.0}, "neighbours_ang": "6 Cu at 2.565, 6 Cu at 2.576", "move_off_the_site_ang": 0.0, "bader_charge_e": 1.38, "segregation_on_the_coarser_mesh_eV": -0.004}}, {"height_ang": 11.36, "role": "the reference", "stands_at_eV": 0.0, "r2SCAN": {"without_the_guest": {"stacking": "cubic", "neighbours_ang": "12 Cu at 2.528", "bader_charge_e": 0.0}, "neighbours_ang": "6 Cu at 2.565, 6 Cu at 2.575", "move_off_the_site_ang": 0.0, "bader_charge_e": 1.39}}], "change_in_the_fault's_energy_for_each_percent_of_those_sites_mJ_per_m2": {"about": "It's an estimate for dilute guests spread at random, with no segregation. One part sums the energies on the 6 atomic planes of Cu nearest the fault, and is uncertain by about 0.9, from the reference alone. The other is from the fault's own stress, as each per cent changes the lattice by +0.152%, taken as alike along all axes.", "r2SCAN": -1.0, "its_parts": {"from_the_sites": -1.5, "from_the_lattice": 0.5}}, "relaxation_volume_at_the_reference_from_the_cell's_pressure_r2SCAN_ang3": 5.2, "clean_fault_r2SCAN": {"energy_mJ_per_m2": 50.4, "expansion_along_the_normal_ang": 0.01, "volume_for_each_site_ang3": 11.43}, "perfect_crystal_r2SCAN": {"space_group": "Fm-3m (225)", "unstrained_cell_to_which_the_indices_refer": {"a_ang": 3.576, "b_ang": 3.576, "c_ang": 3.576, "alpha": 90.0, "beta": 90.0, "gamma": 90.0}, "bulk_modulus_at_fixed_shape_and_sites_GPa": 162}, "structures_r2SCAN": {"about": "The atoms are those nearest the guest, in Å from it, with z along the fault's normal.", "cell_ang": [[7.585, -4.379, 0.0], [0.0, 8.759, 0.0], [0.0, 0.0, 22.719]], "at_a_height_of_-1.04_ang": ["Ti 0.000 0.000 0.000", "Cu 1.295 2.215 -0.009", "Cu 2.566 0.014 -0.009", "Cu -1.271 -2.229 -0.009", "Cu 1.271 -2.229 -0.009", "Cu -2.566 0.014 -0.009", "Cu -1.295 2.215 -0.009", "Cu 1.287 0.743 2.105", "Cu 0.000 -1.486 2.105", "Cu -1.287 0.743 2.105", "Cu 1.283 0.741 -2.117", "Cu 0.000 -1.482 -2.117", "Cu -1.283 0.741 -2.117", "Cu -2.511 -1.450 2.066", "Cu 2.511 -1.450 2.066", "Cu 0.000 2.899 2.066", "Cu -2.511 -1.450 -2.072", "Cu 2.511 -1.450 -2.072", "Cu 0.000 2.899 -2.072", "Cu 0.000 0.000 4.148", "Cu -3.783 -2.184 -0.008", "Cu 0.000 4.369 -0.008", "Cu 3.783 -2.184 -0.008", "Cu 1.262 -3.664 2.076", "Cu -2.542 2.925 2.076", "Cu 1.260 -3.665 -2.087", "Cu -2.544 2.924 -2.087", "Cu -1.264 -0.730 -4.161", "Cu 0.000 1.460 -4.161", "Cu 1.264 -0.730 -4.161"], "at_the_reference": ["Ti 0.000 0.000 0.000", "Cu 1.282 2.221 0.000", "Cu 2.565 0.000 0.000", "Cu -1.282 -2.221 0.000", "Cu 1.282 -2.221 0.000", "Cu -2.565 0.000 0.000", "Cu -1.282 2.221 0.000", "Cu 1.285 0.742 -2.104", "Cu -1.285 -0.742 2.104", "Cu 1.285 -0.742 2.104", "Cu 0.000 -1.484 -2.104", "Cu 0.000 1.484 2.104", "Cu -1.285 0.742 -2.104", "Cu 2.516 1.453 2.067", "Cu -2.516 -1.453 -2.067", "Cu 0.000 -2.906 2.067", "Cu 2.516 -1.453 -2.067", "Cu -2.516 1.453 2.067", "Cu 0.000 2.906 -2.067", "Cu 3.793 2.190 0.000", "Cu 0.000 4.379 0.000", "Cu 3.793 -2.190 0.000", "Cu 2.540 -2.924 2.074", "Cu 1.262 -3.662 -2.074", "Cu -1.262 3.662 2.074", "Cu -2.540 2.924 -2.074", "Cu 1.264 0.730 4.148", "Cu -1.264 -0.730 -4.148", "Cu 0.000 -1.460 4.148", "Cu 1.264 -0.730 -4.148"]}, "run_times": ["r²SCAN relaxation of the perfect crystal, in the DFT code (1 atoms): 12 s on 8 vCPUs (AMD EPYC).", "r²SCAN relaxation of a fault, with single points of it and of the perfect crystal, in the DFT code (11 atoms): 221 s on 16 vCPUs (AMD EPYC).", "a search of a guest's sites and forms on the learned potential PET-MAD (132 atoms): 43 s on 16 vCPUs (AMD EPYC).", "r²SCAN runs of the wide cell without a guest, in the DFT code, 2 runs (132 atoms): 44 to 160 s each on 16 vCPUs (AMD EPYC).", "r²SCAN relaxation and single point of a guest at one site, in the DFT code, 5 runs (132 atoms): 699 to 1,187 s each on 16 vCPUs (AMD EPYC).", "PBEsol search for the perfect crystal's volume, in the DFT code (1 atoms): 4 s on 8 vCPUs (AMD EPYC).", "PBEsol single points on r²SCAN's structures, in the DFT code, 3 runs (132 atoms): 381 to 488 s each on 16 vCPUs (AMD EPYC).", "RPBE search for the perfect crystal's volume, in the DFT code (1 atoms): 6 s on 8 vCPUs (AMD EPYC).", "RPBE single points on r²SCAN's structures, in the DFT code, 3 runs (132 atoms): 229 to 484 s each on 16 vCPUs (AMD EPYC)."]}